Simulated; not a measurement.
{"material": "amorphous Ge₄₅Sb₁₁Se₂₉Te₁₅", "family": "selector and phase-change alloys", "design": {"base": "Ge", "second": "Sb", "second_percent": 11, "third": "Se", "third_percent": 29, "fourth": "Te", "fourth_percent": 15}, "nominal_atomic_percent": {"Ge": 45.0, "Sb": 11.0, "Se": 29.0, "Te": 15.0}, "method": "One cell of this glass, which learned potentials quenched from the melt and DFT then relaxed. One cell's values scatter about the glass's. The melts were cooled under a load, which was chosen to bring six trial glasses near their measured densities. So fast a quench leaves more disorder than a real glass has, and the composition may really crystallise or unmix. VASP then calculated the cells in r²SCAN+rVV10 at one k-point, without spin. A cell counts as relaxed if no force is over 0.15 eV/Å. A learned potential proposes how the ions follow a strain or a field, and directions in which it slides are pinned. That can leave one cell's modulus a fifth too high. The moduli are Voigt's averages, an upper bound. Neighbours are counted within 0.4 Å of the sum of their covalent radii but not across four-membered rings, and their means are over the atoms. The mean bond length averages each kind of bond's median. The formation energy is from the elements' crystals and molecules, whose runs had their own cutoff and k-meshes, with no correction. The electrons' responses are plain r²SCAN's. The spectrum is of independent electrons on a finer mesh, with the empty bands raised by HSE06's shift. Tauc's line is fitted where α is 100,000 to 400,000 per cm. The index is at 1550 nm, from that spectrum alone. The index leaves out the defects' absorption, below the Tauc gap or under 0.25 eV in r²SCAN. A nearly gapless cell's index can be a fifth from the others'.", "check_against_measurements": {"summary": "Against measurements on chalcogenide films and glasses, this method's mean error, and its root-mean-square error in a change, were: density 3% low and 4% (32 cases, and 1 with no value); Young's modulus 14% low and 20% (32 cases); index 7% high and 11% (18 cases); dielectric constant κ 4% high and 24% (8 cases, and 2 with no value); Tauc gap 22% low and 29% (27 cases). Over amorphous materials of all sorts, they were 1% high and 2% for 50 bond lengths, and 1% high and 13% for 53 coordination numbers. Between like materials the Tauc gap did no better than predicting no change. There were too few cases to judge dielectric constant κ. No formation energy or thermal conductivity was compared.", "properties": {"density": {"bar": "met", "least_change_taken_as_resolved": "10%"}, "Young's modulus": {"bar": "missed, with an error in a change of 20%, against a bar of 13% and 44% for predicting no change", "least_change_taken_as_resolved": "22%"}, "refractive index": {"bar": "missed, with an error in a change of 11%, against a bar of 3.5% and 22% for predicting no change", "least_change_taken_as_resolved": "13%"}, "mean bond length": {"bar": "missed, with an error in a change of 2.7% among films, against a bar of 2% and 22% for predicting no change", "least_change_taken_as_resolved": "4%"}, "mean coordination number": {"bar": "missed, with an error in a change of 13% (15% among films), against a bar of 10% and 69% for predicting no change", "least_change_taken_as_resolved": "17%"}}, "failed": {"Tauc gap, between like materials": "an error in a change of 29%, against a bar of 9% and 24% for predicting no change"}}, "atoms_in_the_cell": {"Ge": 46, "Sb": 12, "Se": 30, "Te": 15}, "density_g_per_cm3": 5.217, "youngs_modulus_gpa": 36.272, "mean_coordination": 3.068, "mean_bond_length_angstrom": 2.588, "formation_energy_ev_per_atom": -0.036, "static_dielectric_constant": 25.746, "refractive_index": 4.277, "tauc_gap_ev": 0.602, "bulk_modulus_gpa": 24.824, "shear_modulus_gpa": 14.434, "electronic_dielectric_constant": 15.313, "hse06_gap_between_levels_at_gamma_ev": 0.877, "failures": [], "structure_from_the_learned_potential": {"cubic_cell_side_angstrom": 14.242, "positions_angstrom": {"Ge": [[11.244, 3.084, 12.286], [1.563, 3.345, 12.973], [9.933, 13.834, 12.534], [8.178, 6.662, 10.192], [2.346, 2.482, 10.769], [5.714, 6.395, 2.027], [4.97, 7.891, 10.5], [1.637, 8.361, 8.35], [10.633, 1.145, 1.232], [1.604, 12.802, 11.098], [12.564, 13.49, 13.189], [7.435, 9.003, 7.915], [11.801, 12.094, 4.812], [11.199, 10.015, 13.593], [4.429, 8.483, 2.772], [9.196, 4.053, 5.46], [8.571, 12.098, 2.068], [8.172, 1.984, 4.579], [11.936, 10.486, 7.972], [4.793, 4.437, 3.227], [8.996, 7.621, 5.154], [7.206, 0.745, 6.404], [0.889, 11.716, 8.931], [8.655, 2.115, 9.525], [13.402, 2.784, 13.545], [10.36, 6.945, 3.239], [5.002, 5.583, 14.005], [2.872, 11.517, 12.879], [0.243, 9.202, 2.843], [2.57, 4.239, 1.991], [7.813, 12.593, 9.404], [6.682, 6.49, 12.344], [0.777, 10.025, 5.204], [6.243, 12.729, 6.084], [8.236, 6.684, 1.729], [9.714, 5.008, 13.155], [3.336, 5.991, 10.841], [12.021, 8.616, 2.374], [2.545, 3.713, 5.841], [4.969, 10.839, 1.781], [0.762, 10.367, 0.661], [7.371, 9.398, 4.632], [6.55, 12.767, 13.156], [10.994, 3.488, 1.926], [0.986, 4.63, 7.607], [6.113, 2.305, 3.253]], "Sb": [[11.816, 3.71, 8.503], [5.334, 2.991, 13.278], [10.747, 9.77, 10.846], [2.37, 5.921, 13.36], [11.568, 4.564, 4.289], [2.451, 11.694, 6.611], [4.429, 12.237, 4.205], [7.129, 1.69, 0.868], [3.571, 1.322, 6.644], [0.677, 13.929, 5.927], [3.931, 0.799, 3.783], [10.216, 0.419, 3.833]], "Se": [[5.655, 13.713, 0.872], [13.416, 11.173, 13.149], [0.024, 0.217, 11.759], [2.149, 9.26, 13.28], [4.269, 5.254, 5.414], [7.752, 4.16, 11.878], [10.817, 12.341, 10.628], [5.162, 11.012, 12.342], [9.706, 8.017, 7.394], [9.23, 4.211, 7.928], [1.281, 6.25, 9.513], [5.111, 8.857, 5.144], [12.261, 7.964, 0.079], [4.106, 3.89, 9.979], [12.761, 4.634, 0.734], [12.636, 9.719, 5.7], [13.958, 12.784, 3.815], [8.652, 11.74, 13.773], [5.535, 12.258, 8.273], [3.443, 9.503, 9.287], [1.664, 7.862, 6.039], [7.41, 9.864, 2.24], [8.343, 7.629, 13.73], [10.925, 1.478, 10.47], [7.533, 5.744, 5.127], [8.729, 4.278, 1.231], [6.227, 6.783, 8.646], [5.824, 2.29, 7.528], [13.954, 9.592, 9.349], [9.002, 0.147, 7.887]], "Te": [[0.895, 3.381, 3.869], [11.927, 5.253, 10.872], [13.326, 0.77, 1.106], [11.188, 11.194, 2.248], [2.272, 12.473, 1.035], [11.965, 1.798, 5.528], [2.919, 1.96, 0.479], [7.128, 0.262, 11.321], [13.063, 13.162, 8.016], [13.014, 5.889, 7.051], [0.425, 2.45, 8.935], [2.038, 7.288, 2.73], [7.952, 9.53, 10.587], [8.501, 11.479, 5.702], [3.512, 0.175, 10.414]]}}, "structure_relaxed_by_dft": {"cubic_cell_side_angstrom": 14.247, "positions_angstrom": {"Ge": [[11.201, 3.072, 12.331], [1.548, 3.338, 12.935], [9.978, 13.832, 12.395], [8.111, 6.701, 10.194], [2.359, 2.521, 10.718], [5.663, 6.397, 1.996], [4.973, 7.971, 10.538], [1.586, 8.404, 8.374], [10.73, 1.109, 1.267], [1.656, 12.828, 11.074], [12.597, 13.488, 13.259], [7.426, 9.043, 7.883], [11.758, 12.007, 4.846], [11.157, 9.98, 13.575], [4.432, 8.488, 2.808], [9.144, 4.065, 5.481], [8.596, 12.118, 2.054], [8.188, 1.96, 4.6], [11.912, 10.562, 7.927], [4.745, 4.423, 3.198], [9.034, 7.671, 5.18], [7.173, 0.736, 6.43], [0.952, 11.759, 8.88], [8.627, 2.091, 9.53], [13.405, 2.796, 13.554], [10.352, 6.925, 3.243], [4.975, 5.514, 13.982], [2.873, 11.551, 12.909], [0.215, 9.139, 2.801], [2.518, 4.224, 1.964], [7.845, 12.605, 9.422], [6.68, 6.388, 12.348], [0.739, 9.987, 5.147], [6.198, 12.742, 6.103], [8.172, 6.681, 1.774], [9.746, 5.067, 13.207], [3.34, 6.052, 10.846], [12.0, 8.586, 2.311], [2.536, 3.725, 5.877], [5.04, 10.801, 1.748], [0.701, 10.351, 0.634], [7.379, 9.426, 4.643], [6.587, 12.758, 13.19], [10.99, 3.48, 1.974], [0.982, 4.659, 7.663], [6.136, 2.324, 3.262]], "Sb": [[11.778, 3.778, 8.526], [5.399, 2.927, 13.266], [10.781, 9.726, 10.81], [2.373, 5.89, 13.344], [11.518, 4.592, 4.345], [2.449, 11.662, 6.472], [4.42, 12.259, 4.154], [7.171, 1.658, 0.883], [3.556, 1.315, 6.659], [0.714, 13.962, 5.85], [3.946, 0.834, 3.794], [10.311, 0.43, 3.898]], "Se": [[5.666, 13.697, 0.908], [13.409, 11.146, 13.112], [0.02, 0.184, 11.751], [2.131, 9.284, 13.262], [4.259, 5.245, 5.411], [7.798, 4.13, 11.938], [10.919, 12.312, 10.562], [5.166, 10.986, 12.449], [9.751, 8.09, 7.412], [9.218, 4.27, 7.931], [1.243, 6.296, 9.556], [5.152, 8.799, 5.186], [12.272, 7.914, 0.031], [4.122, 3.955, 9.96], [12.821, 4.596, 0.829], [12.667, 9.605, 5.736], [13.875, 12.78, 3.804], [8.682, 11.72, 13.754], [5.573, 12.169, 8.309], [3.382, 9.532, 9.362], [1.67, 7.874, 6.061], [7.437, 9.855, 2.231], [8.3, 7.58, 13.74], [10.929, 1.481, 10.472], [7.534, 5.793, 5.16], [8.706, 4.272, 1.293], [6.188, 6.862, 8.619], [5.8, 2.303, 7.57], [13.936, 9.665, 9.351], [9.015, 0.15, 7.878]], "Te": [[0.882, 3.337, 3.914], [11.839, 5.304, 10.915], [13.457, 0.811, 1.137], [11.239, 11.22, 2.228], [2.234, 12.424, 1.086], [12.056, 1.851, 5.562], [2.952, 1.93, 0.419], [7.153, 0.296, 11.376], [13.125, 13.228, 7.929], [13.016, 5.91, 7.064], [0.374, 2.465, 8.968], [2.04, 7.259, 2.766], [7.988, 9.55, 10.567], [8.507, 11.558, 5.636], [3.549, 0.239, 10.335]]}}, "run_times": ["melt and quench on a learned NEP in LAMMPS, and an anneal on PET-MAD-S 1.6, 6 runs (97 to 103 atoms): 1,157 to 1,234 s each on 4 vCPUs (AMD EPYC).", "r²SCAN+rVV10 relaxation in VASP, 6 runs (97 to 103 atoms): 301 to 1,877 s each on 16 vCPUs (AMD EPYC, Intel Xeon).", "r²SCAN response to a field in VASP, 4 runs (97 to 103 atoms): 1,417 to 3,755 s each on 16 vCPUs (AMD EPYC, Intel Xeon).", "r²SCAN+rVV10 force constants in VASP, 4 runs (97 to 103 atoms): 462 to 606 s each on 16 vCPUs (AMD EPYC).", "r²SCAN+rVV10 elastic constants in VASP, 6 runs (97 to 103 atoms): 677 to 1,508 s each on 16 vCPUs (AMD EPYC).", "HSE06 levels in VASP, 4 runs (97 to 103 atoms): 218 to 315 s each on 16 vCPUs (AMD EPYC).", "r²SCAN optical spectrum in VASP, 4 runs (97 to 103 atoms): 414 to 729 s each on 16 vCPUs (AMD EPYC, Intel Xeon)."]}